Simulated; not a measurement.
{"step": "SiClI2* → SiI2* + Cl*", "face": "ScSi(010)", "about": "Part of a network of reactions for the thermal atomic layer deposition of ScSi on itself. The slab was cut from the crystal at rev-vdW-DF2's lattice (a = 3.975, b = 9.870, c = 3.658 Å), and is 7.6 Å thick, with its lowest 50% of atoms held and Sc and Si outermost. In rev-vdW-DF2 it had the lowest surface energy of 26 endings of 9 low-index faces that aren't polar, each in its smallest cell, at chemical potentials midway between those of the film's equilibria with its two neighbouring solids. In rev-vdW-DF2's tests of this slab with Cl, CO and an adatom, a finer k-mesh than the energies' moved an energy of adsorption by up to 0.01 eV (0.6%), a wider cell (where the site was the same) by 0.007 eV (0.3%), and more held layers by 0.02 eV (1.1%), where the percentages are of those energies' mean size. Its low work function can bring the program's warning of density in the vacuum, but 7.5 Å more vacuum moved the energies of HN(CH₃)₂, CH₃ and Br by at most 0.001 eV (0.1% of their binding).", "method": "Plane-wave PAW DFT in our DFT code. rev-vdW-DF2 made the structures and vibrations, from starts that learned potentials proposed, and r²SCAN+rVV10, optB88-vdW and RPBE are single points on those structures. optB88-vdW is close kin to rev-vdW-DF2, so their agreement shows little, and RPBE has no dispersion, so it binds large fragments too weakly. A star marks what is adsorbed. Each fragment is alone in its cell on a clean face, where a film that grows is crowded and rough. Energies are electronic, with no zero-point energy unless they say so. The slab is Sc32Si32, with its lowest 32 atoms held, in a cell of 1.16 nm² by 25 Å, with a dipole correction. Its k-mesh is 2×2 shifted for structures and 3×3 for energies, which are extrapolated from a Gaussian smearing of 0.2 eV. Each energy had a search for lower electronic states. rev-vdW-DF2's also tested for a magnet, and the other methods have spin only where it found one. Wavenumbers are with the slab held still, so by the reduced mass the stretch of a bond to one of its atoms is too low, by up to about half where that atom is much the lighter. Reactants and products are each at their lowest found, and apart, from runs that aren't among those timed here. Atoms count as bonded within 1.22 times the sum of their covalent radii plus 0.1 Å, and hollows of different stacking aren't told apart.", "search": "The learned potential PET-MAD began 18 scans and 40 guesses with the bonds half made, and refined the lowest, which it also tried at 24 other places. Another learned potential climbed from 32 copies of the lowest tops. DFT tried 3 of the lowest paths, and a lower one may exist. Moves between sites and conformers are taken to be faster than the step. One calculator jumped between all these structures, which is the likely cause of any warning on its trajectory's energy.", "known_errors": ["Against 15 barriers of small molecules on Ru, Rh, Ir and NiAl, derived from measurements (three are those of functionals that match molecular beams, one of them RPBE), the mean absolute error was 0.41 eV (46% of the mean size) in rev-vdW-DF2, 0.50 (55%) in r²SCAN+rVV10, 0.35 (39%) in optB88-vdW and 0.16 (18%) in RPBE. On average rev-vdW-DF2 put the 7 from the gas 0.56 eV (77%) too low, the 5 splittings on the surface 0.29 eV (31%) too low and the 3 recombinations 0.28 eV (22%) too high. In rev-vdW-DF2, 29 differences between them of over 0.2 eV (0.87 on average) were 58% off, and 86% had the right sign. So rev-vdW-DF2 missed our pass mark (0.2 eV and 25%, with differences under 50% off and 85% right in sign). RPBE met it. Trends between faces are barely tested. No measured case had a halogen, a precursor or a large ligand, or was on Mo or a silicide.", "A random 162 steps were searched again on PET-MAD alone, about three times as hard and from another seed. In rev-vdW-DF2 its top was over 0.1 eV lower (about 14% of a typical barrier) in 24, and that much higher in 11. Only 10 of the lower ones were converged saddles that lead to the products, and those were at most 0.5 eV lower.", "As a test of the program alone, VASP made r²SCAN+rVV10 single points on the same structures for 1099 steps of smaller fragments without spin. Its barriers differed from our DFT code's by a mean 0.004 eV (0.6% of their mean size), and by at most 0.03."], "outcome": "The top is a saddle that was converged on DFT's forces, with a negative curvature along its mode. DFT relaxations from its two sides gave the structures before and after it. Those could stop at 0.05 eV/Å, so either may be a shelf and no true minimum.", "top_above_the_reactants_eV": {"r²SCAN+rVV10": 0.52, "optB88-vdW": 0.39}, "rates": {"about": "By transition-state theory, at kT/h over the highest in free energy of the top and the two sides, with no tunnelling, diffusion or count of equivalent paths. Where two fragments meet, a constant is per site, and is to be multiplied by both coverages. The adsorbate's atoms vibrate harmonically on a rigid slab, with imaginary modes and those under 50 cm⁻¹ raised to that, which understates the entropy of what is loosely bound.", "°C": [200, 300, 400], "forward": {"rev-vdW-DF2_zero_point_change_to_the_top_eV": -0.02, "rev-vdW-DF2_prefactor_over_the_top_at_300_°C_per_s": "2.5e+12", "log10_rate_constant_per_s": {"rev-vdW-DF2": [7.3, 8.2, 8.8], "r²SCAN+rVV10": [6.9, 7.9, 8.6], "optB88-vdW": [8.3, 9.1, 9.6], "RPBE": [7.3, 8.2, 8.8], "range": [1.4, 1.2, 1.0], "range_without_RPBE": [1.4, 1.2, 1.0]}}}, "in_rev-vdW-DF2": {"apart": {"SiClI2*": "Si to 1 Sc; I to 2 Sc; I to 1 Sc", "Cl*": "Cl to 2 Sc"}, "along_the_path": {"before": {"eV_against_the_top_on_the_structures_mesh": -0.11, "parting_Cl1–Si2_Å": 2.34, "bonded": "Cl to 2 Sc; I to 1 Sc (×2)"}, "top": {"eV_against_the_top_on_the_structures_mesh": 0.0, "parting_Cl1–Si2_Å": 2.92, "bonded": "Cl to 2 Sc; I to 1 Sc (×2)"}, "after": {"eV_against_the_top_on_the_structures_mesh": -2.86, "parting_Cl1–Si2_Å": 5.45, "bonded": "Cl to 2 Sc; Si to 2 Sc and 1 Si; I to 2 Sc (×2)"}}, "at_the_top": {"bonds_to_the_slab_Å": {"Cl1–Sc(s)": [2.68, 2.68], "I3–Sc(s)": [2.96], "I4–Sc(s)": [2.96]}, "own_bonds_Å": {"Si2–I3": 2.65, "Si2–I4": 2.65}, "bader_charge_e": -1.21, "bader_charges_e": {"Cl1": -0.74, "Si2": 0.61, "I3": -0.54, "I4": -0.54}, "work_function_eV": {"clean": 2.93, "with_it": 3.67}, "d_band_centre_of_the_bonded_atoms_when_clean_eV": 1.38, "moment_of_the_cell_μB": 0.48, "largest_move_of_a_slab_atom_Å": 0.18, "wavenumbers_cm-1": "29i 14 22 61 73 76 78 80 94 166 233 244", "structure_Å": "Cl1 0.00 0.00 2.20; Si2 -1.70 1.56 3.98; I3 -4.11 1.02 3.02; I4 -1.36 4.01 3.02; Sc(s) 1.20 1.21 0.13; Sc(s) -1.11 -1.30 0.13; Sc(s) -4.11 1.30 0.08; Sc(s) -1.64 3.99 0.08"}}, "notes": ["SiI2* has no energy, as it relaxed to SiI* + I*.", "Past the top further bonds part, to give SiI* + Cl* + I*, so the path doesn't end at the equation's products, and any backward rate follows only from detailed balance."], "run_times": ["a search for a fragment's poses with the learned potential PET-MAD (68 atoms): 438 s on 16 vCPUs (AMD EPYC).", "a search for a step's saddles with the learned potential PET-MAD (68 atoms): 1,675 s on 16 vCPUs (Intel Xeon).", "rev-vdW-DF2 search for a saddle and its ends in our DFT code, with the learned potential PET-MAD choosing the steps, 2 runs (68 atoms): 583 to 2,186 s each on 16 vCPUs (AMD EPYC, Intel Xeon).", "rev-vdW-DF2 relaxation of a slab in our DFT code (64 atoms): 66 s on 16 vCPUs (Intel Xeon).", "rev-vdW-DF2 single point on a slab in our DFT code, with a search for lower electronic states, 3 runs (64 to 68 atoms): 26 to 1,246 s each on 16 vCPUs (AMD EPYC, Intel Xeon).", "r²SCAN+rVV10 single point on a slab in our DFT code, with a search for lower electronic states, 2 runs (64 to 68 atoms): 99 to 307 s each on 16 vCPUs (AMD EPYC).", "optB88-vdW single point on a slab in our DFT code, with a search for lower electronic states, 2 runs (64 to 68 atoms): 34 to 728 s each on 16 vCPUs (AMD EPYC, Intel Xeon).", "RPBE single point on a slab in our DFT code, with a search for lower electronic states, 2 runs (64 to 68 atoms): 48 to 185 s each on 16 vCPUs (AMD EPYC, Intel Xeon).", "searches for saddles and their ends with a learned potential, and not DFT (68 atoms): 25 s on one shared H100.", "rev-vdW-DF2 force constants of an adsorbate by finite differences in our DFT code (68 atoms): 529 s on 16 vCPUs (Intel Xeon)."]}